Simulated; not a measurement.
{"formula": "C16H12I2MnN8", "space_group": "C2/c", "property": "magnetic ground state among collinear orders", "method": {"name": "r²SCAN+rVV10", "program": "dft", "known_error": "On insulators without a U in our tests, it told rightly whether a magnet has a net moment or is an antiferromagnet in 124 of 135, missed measured ordered moments by 0.4 μB on average, and gave an order to 9 of 22 that really have none. Its competing phases and elements may have used any of our builds. Put on one zero, their energies agreed within 0.13 meV per atom in nine of ten, but about one magnetic run in fifty ended in another state."}, "notes": ["The moments are spins alone, and a site's is that within a sphere whose radius is about 0.4 of its atom's shortest bond.", "The values with spin–orbit coupling rest on a further run, with no atom moved and the spins started along c. All the others leave it out.", "Without a U, the gap in r²SCAN+rVV10 of a compound with moments on an open d shell can be several times too narrow."], "caution": "Some of these results are doubtful; see the notes after them.", "structure": {"cell": {"a": 8.176, "b": 13.764, "c": 17.197, "beta": 97.85}, "sites": [["Mn", "4e", 0, 0.2051, 0.25], ["C", "8f", 0.0117, 0.358, 0.3852], ["C", "8f", 0.0217, 0.267, 0.5812], ["C", "8f", 0.0623, 0.1897, 0.5357], ["C", "8f", 0.1432, 0.2999, 0.6391], ["C", "8f", 0.1776, 0.4585, 0.0726], ["C", "8f", 0.1794, 0.3147, 0.3971], ["C", "8f", 0.2086, 0.0669, 0.8632], ["C", "8f", 0.2413, 0.366, 0.1885], ["N", "8f", 0.0256, 0.421, 0.0617], ["N", "8f", 0.0901, 0.3275, 0.1779], ["N", "8f", 0.2069, 0.2412, 0.349], ["N", "8f", 0.2116, 0.1493, 0.5457], ["H", "8f", 0.0263, 0.159, 0.0109], ["H", "8f", 0.0988, 0.301, 0.9269], ["H", "8f", 0.0862, 0.0351, 0.8536], ["H", "8f", 0.1218, 0.3593, 0.6781], ["H", "8f", 0.1767, 0.1584, 0.7603], ["H", "8f", 0.2059, 0.4895, 0.5287], ["I", "8f", 0.197, 0.0797, 0.1713]], "relaxed_in": "r²SCAN+rVV10", "starting_structure": "a measured one from the Crystallography Open Database"}, "values": {"magnetic_order": "ferromagnetic", "kind_of_order_is_decided_in_this_method": false, "net_moment_μB_per_formula_unit": 5.0, "magnetisation_T": 0.12, "site_moments_μB": {"Mn": 4.23}, "with_spin_orbit": {"sizes_of_spin_moments_μB": {"Mn": 4.23}, "net_spin_moment_μB_per_formula_unit": 5.0}, "without_it_on_the_same_k_points": {"sizes_of_spin_moments_μB": {"Mn": 4.23}, "net_spin_moment_μB_per_formula_unit": 5.0}, "list_of_orders": [{"order": "spins opposed in all of the Mn–Mn pairs at 8.00 Å and all at 9.09 Å", "energy_meV_per_magnetic_atom": -0.2}, {"order": "spins opposed in all of the Mn–Mn pairs at 8.00 Å and half at 9.09 Å", "energy_meV_per_magnetic_atom": -0.2}, {"order": "spins opposed in half of the Mn–Mn pairs at 8.00 Å and half at 9.09 Å", "energy_meV_per_magnetic_atom": -0.2}, {"order": "spins opposed in half of the Mn–Mn pairs at 8.00 Å and none at 9.09 Å", "energy_meV_per_magnetic_atom": -0.2}, {"order": "parallel spins", "energy_meV_per_magnetic_atom": 0}]}, "ground_state": {"method": "r²SCAN+rVV10", "program": "dft", "energy_above_hull_meV_per_atom": 232}, "notes_on_the_results": {"notes": ["By their coarse meshes of k-points, the list's energies can be several meV off.", "Its volume ends 5% smaller than in the measured structure from which it began. The calculation leaves out thermal and zero-point expansion.", "The magnetic order is undecided, since the lowest states are too close to rank with confidence. One of them has opposed spins and no net moment, and the values are for another. The spins lie 8.0 Å or more apart and hardly couple, so they would be paramagnetic at all but the lowest temperatures.", "No state is clearly lower than this one, of those found from nine collinear starts. The list's distances and energies, per Mn, are from rougher runs with fewer k-points, on the structure relaxed from parallel spins. With the two compared states relaxed and with the full k-points, the lowest of them lies 0.1 meV per Mn below this state, which is too little to count. The list leaves out further states, from −0.2 up."]}}